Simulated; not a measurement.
{"what": "The passage of one Ru atom through monolayer 1T-PtSe₂ with one Se vacancy in the upper face.", "series": ["Metals through monolayer 1T-PtSe₂ with one Se vacancy in the upper face (the metal changes)", "Ru through openings in monolayer 1T-PtSe₂ (the opening changes)", "Ru through sheets with one chalcogen vacancy in the upper face (the sheet changes)"], "method": "Plane-wave PAW DFT in our DFT code, with a smooth cutoff about 570 eV, Gaussian smearing of 0.01 eV, a dipole correction and a search for lower electronic states at each minimum and top. Structures, and every value that names no other method, are from r²SCAN+rVV10 on Γ alone, at its own lattice constant. The values of HSE06+rVV10, rev-vdW-DF2, RPBE are single points at those structures, and not their own minima or saddles. HSE06's rVV10 has our DFT code's own fitted damping. RPBE has no dispersion. Each value under energies includes the change that r²SCAN+rVV10 gave on a Γ-centred 3×3 k-mesh. The periodic cell is neutral, with one guest, and the sheet free-standing, with no substrate, metal film or field. Energies are static, with no zero-point or thermal terms, and with collinear spin and no spin–orbit coupling.", "search": "The learned potential PET-MAD-S 1.6 proposed the structures: it dropped the atom on up to ten spots of each face (or of one, where they're alike) and put it at 16 random places in the sheet, all within 2.7 Å of the defect's middle, and relaxed 15 ways through, of which 1 had its minima relaxed in DFT. The minima and tops given here were then relaxed in r²SCAN+rVV10, with every atom free and the cell fixed, the tops by a climbing elastic band. The atom was also dropped into the widest channel in r²SCAN+rVV10 itself. The path is the lowest over all those hops, which may be joined through copies by symmetry. Hops that looked far lower than the highest weren't climbed. No path was tried on which the atom stays behind in place of one of the sheet's, so a lower route may exist.", "lab_check": "The barriers are unchecked, as we found no measured one for a metal's passage through a known opening. Against related measurements, mostly on supported sheets or bulk crystals, r²SCAN+rVV10 missed two of our marks. Taking a top under the free atom's energy plus 0.3 eV as passable, it gave 4 of 5 reported outcomes (3 of them inferred with DFT's help), but not the only one that was blocked, Au at bilayer silica. For K on graphene it gave a binding 46% (0.46 eV) stronger, and a height just over 7% lower, than those on graphite, against marks of 25% and 7%. It met our marks on 6 bond lengths in graphene's holes (1.2% off on average; 4 are EXAFS fits of N-doped carbon powders) and on adatoms' sites and magnetism (5 of 6 right, but not Co's site).", "known_errors": "The search can miss a lower path or minimum. A second one, with other random starts and twice the effort, moved 5 of 58 random cases' barriers by over 0.1 eV: one down by 0.4 eV (53%), and four up by 8 to 14%. Another learned potential led DFT to a barrier over 0.1 eV lower in 2 of 27 (by 4 to 5%), and to such a deeper minimum in 1 of 28 (by 7% of its binding). Cells about twice as large moved 10 barriers by 0.05 eV on average (1.5% of their mean, but 45% of the smallest), and their binding energies by up to 7%, though the cases that depend most on the k-mesh weren't among them. In 4 cases VASP, on the same structures, differed by up to 0.02 eV in the barrier (at most 8%) and up to 0.13 eV in the binding energy (29% of that one).", "definitions": "A minimum counts if the guest has pulled none of the sheet's atoms from its place and lies within 3.5 Å of the defect's axis, or else only where no other was found. A landing is the lowest such one that an atom dropped from that side relaxed into, which can lie within the sheet, or at which the proposed paths stopped at over 1.8 Å from the middle on that side, if the way from there has the same top. A barrier is the path's top over that landing, so it leaves out the energy to get away again afterwards. The binding energy is the free atom's and the empty sheet's, less that of the deepest minimum that counts, which needn't lie on the path. A height is over the sheet's middle plane, as that lies about the atom. The solid metal is hcp Ru.", "doubts": ["Some of these results are doubtful; see the notes after them."], "empty_sheet": {"cell": "Pt16Se31", "unstrained_lattice_constant_A": 3.684, "faces_are_alike": false, "widest_straight_channel_radius_to_the_nuclei_A": 2.09, "cell_moment_muB": {"r²SCAN+rVV10": 0.0, "HSE06+rVV10": 0.0, "rev-vdW-DF2": 0.0, "RPBE": 0.0}, "highest_filled_and_lowest_empty_level_from_the_upper_vacuum_eV": {"r²SCAN+rVV10": [-5.75, -4.65], "HSE06+rVV10": [-5.93, -4.52]}, "about": "This is the lowest form that was found from starts near the plain cut. One whose atoms have hopped to other sites could be lower.", "largest_move_as_the_opening_relaxed_A": 0.09}, "free_atom_moment_muB": {"r²SCAN+rVV10": 4.0, "HSE06+rVV10": 4.0, "rev-vdW-DF2": 4.0, "RPBE": 4.0}, "outcome": "A negative barrier means that those single points put the top's structure under the landing's, so that they show no barrier at that structure.", "energies": {"barrier_from_above_eV": {"r²SCAN+rVV10": 2.88, "HSE06+rVV10": 3.01, "rev-vdW-DF2": 2.4, "RPBE": 2.23}, "barrier_from_below_eV": {"r²SCAN+rVV10": 0.02, "HSE06+rVV10": 0.15, "rev-vdW-DF2": -0.16, "RPBE": -0.01}, "binding_energy_eV": {"r²SCAN+rVV10": 5.2, "HSE06+rVV10": 4.91, "rev-vdW-DF2": 5.05, "RPBE": 3.98}, "top_over_the_free_atom_eV": {"r²SCAN+rVV10": -2.33, "HSE06+rVV10": -1.9, "rev-vdW-DF2": -2.66, "RPBE": -1.75}, "deepest_minimum_over_the_solid_metal_eV": {"r²SCAN+rVV10": 1.47}, "top_over_the_solid_metal_eV": {"r²SCAN+rVV10": 4.35}, "deepest_minimum_over_an_adatom_on_the_perfect_sheet_eV": {"r²SCAN+rVV10": -2.18, "HSE06+rVV10": -2.37, "rev-vdW-DF2": -1.54, "RPBE": -1.39}, "top_over_an_adatom_on_the_perfect_sheet_eV": {"r²SCAN+rVV10": 0.7, "HSE06+rVV10": 0.64, "rev-vdW-DF2": 0.86, "RPBE": 0.84}}, "agreement": {"barrier_from_above": "The 4 functionals span 0.78 eV (27% of r²SCAN+rVV10's value), and agree on the sign.", "binding_energy": "The 4 functionals span 1.22 eV (23% of r²SCAN+rVV10's value), and agree on the sign.", "top_over_the_free_atom": "The 4 functionals span 0.91 eV (39% of r²SCAN+rVV10's value), and agree on the sign."}, "rates": {"about": "log₁₀ of the passages a second of an atom at the upper landing, by Arrhenius's law with an assumed, and not calculated, attempt frequency of 10¹³ per second. It leaves out getting away on the far side, and the atom's leaving by easier ways.", "at_100_C": {"r²SCAN+rVV10": -25.9, "HSE06+rVV10": -27.7, "rev-vdW-DF2": -19.4, "RPBE": -17.1, "spread_in_decades": 10.5}, "at_400_C": {"r²SCAN+rVV10": -8.6, "HSE06+rVV10": -9.5, "rev-vdW-DF2": -5.0, "RPBE": -3.7, "spread_in_decades": 5.8}}, "landing_from_above": {"height_A": 1.27, "nearest_neighbours_A": {"Pt": [2.51, 2.51, 2.51]}, "guest_hirshfeld_moment_muB": 1.99, "guest_bader_charge_e": 0.48, "largest_move_of_a_sheet_atom_A": 0.1, "cell_moment_muB": {"r²SCAN+rVV10": 2.0, "HSE06+rVV10": 2.0, "rev-vdW-DF2": 2.0, "RPBE": 2.0}, "highest_filled_and_lowest_empty_level_from_the_upper_vacuum_eV": {"r²SCAN+rVV10": [-5.33, -4.28], "HSE06+rVV10": [-6.01, -4.09]}}, "landing_from_below": {"height_A": -2.77, "nearest_neighbours_A": {"Se": [2.5, 2.5, 2.5]}, "guest_hirshfeld_moment_muB": 2.46, "guest_bader_charge_e": 0.42, "largest_move_of_a_sheet_atom_A": 0.1, "cell_moment_muB": {"r²SCAN+rVV10": 4.0, "HSE06+rVV10": 4.0, "rev-vdW-DF2": 4.0, "RPBE": 4.0}, "about_the_moments": "On the finer k-mesh r²SCAN+rVV10 gives the cell 2.22 μB, so these moments, and the splitting of any levels, come partly from the coarser one.", "highest_filled_and_lowest_empty_level_from_the_upper_vacuum_eV": {"r²SCAN+rVV10": [-5.19, -4.68], "HSE06+rVV10": [-5.35, -4.59]}}, "top_of_the_path": {"height_A": -2.32, "nearest_neighbours_A": {"Se": [2.41, 2.41, 2.41]}, "guest_hirshfeld_moment_muB": 2.23, "guest_bader_charge_e": 0.45, "largest_move_of_a_sheet_atom_A": 0.15, "cell_moment_muB": {"r²SCAN+rVV10": 2.0, "HSE06+rVV10": 2.0, "rev-vdW-DF2": 2.0, "RPBE": 2.0}, "highest_filled_and_lowest_empty_level_from_the_upper_vacuum_eV": {"r²SCAN+rVV10": [-5.1, -4.83], "HSE06+rVV10": [-5.18, -4.71]}, "energy_of_bending_the_sheet_alone_eV": 0.24}, "path": {"about": "From above to below, in r²SCAN+rVV10, without the finer mesh. Energies count from the landing from above, and the images' include the smearing's entropy.", "steps": [{"minimum_eV": 0.0, "height_A": 1.27, "nearest_neighbours_A": {"Pt": [2.51, 2.51, 2.51]}}, {"hop": "not climbed, as it looked far lower than the highest"}, {"minimum_eV": 1.33, "height_A": 0.08, "nearest_neighbours_A": {"Se": [2.37, 2.37], "Pt": [2.47, 2.69, 2.69]}}, {"hop": "climbed", "top_eV": 2.23, "images_height_A": [0.08, -0.11, -0.58, -0.87, -1.29, -1.29, -0.95], "images_eV": [1.33, 1.72, 1.94, 1.97, 2.23, 2.03, 1.97], "images_cell_moment_muB": [0.0, 2.0, 2.0, 2.0, 2.0, 2.0, 2.0]}, {"minimum_eV": 1.97, "height_A": -0.95, "nearest_neighbours_A": {"Se": [2.35, 2.42, 2.54], "Pt": [2.44, 2.56, 2.75]}}, {"hop": "climbed", "top_eV": 2.97, "images_height_A": [-0.95, -1.42, -1.93, -2.32, -2.77], "images_eV": [1.97, 2.2, 2.77, 2.97, 2.79], "images_cell_moment_muB": [2.0, 2.0, 2.0, 2.0, 4.0]}, {"minimum_eV": 2.79, "height_A": -2.77, "nearest_neighbours_A": {"Se": [2.5, 2.5, 2.5]}}], "crosses_this_far_from_the_axis_A": 0.8}, "structures": {"about": "Cartesian positions in Å, from r²SCAN+rVV10, of the guest and of 24 of the sheet's atoms about its way.", "cell": [[14.737, 0.0, 0.0], [-7.368, 12.763, 0.0], [0.0, 0.0, 17.0]], "empty": ["Pt -1.81 1.04 -0.08", "Se -1.84 -1.06 -1.37", "Pt -3.67 4.24 0.03", "Se -1.80 3.12 1.31", "Se -3.71 2.14 -1.32", "Pt 1.83 -5.30 0.03", "Pt 0.00 -2.09 -0.08", "Se 1.81 -3.12 1.31", "Se 0.00 -4.29 -1.31", "Pt 1.81 1.04 -0.08", "Se 3.61 0.00 1.31", "Se 1.84 -1.06 -1.37", "Pt 0.00 4.24 -0.02", "Se 1.80 3.13 1.31", "Se 0.00 2.12 -1.37", "Pt 3.67 -2.12 -0.02", "Pt 5.50 1.06 0.03", "Pt 3.67 4.24 0.03", "Se 3.71 2.14 -1.32", "Pt -5.50 1.06 0.03", "Se -3.61 0.00 1.31", "Pt -1.83 -5.30 0.03", "Pt -3.67 -2.12 -0.02", "Se -1.81 -3.12 1.31"], "landing_from_above": ["Ru 0.00 0.00 1.22", "Pt -1.86 1.07 -0.08", "Se -1.85 -1.07 -1.37", "Pt -3.68 4.25 0.03", "Se -1.82 3.15 1.31", "Se -3.78 2.18 -1.37", "Pt 1.84 -5.31 0.03", "Pt 0.00 -2.14 -0.08", "Se 1.82 -3.15 1.31", "Se 0.00 -4.36 -1.37", "Pt 1.86 1.07 -0.08", "Se 3.63 0.00 1.31", "Se 1.85 -1.07 -1.37", "Pt 0.00 4.25 -0.01", "Se 1.82 3.15 1.31", "Se 0.00 2.13 -1.37", "Pt 3.68 -2.12 -0.01", "Pt 5.52 1.06 0.03", "Pt 3.68 4.25 0.03", "Se 3.78 2.18 -1.37", "Pt -5.52 1.06 0.03", "Se -3.63 0.00 1.31", "Pt -1.84 -5.31 0.03", "Pt -3.68 -2.12 -0.01", "Se -1.82 -3.15 1.31"], "landing_from_below": ["Ru 0.00 0.00 -2.86", "Pt -1.82 1.05 -0.12", "Se -1.79 -1.03 -1.46", "Pt -3.67 4.24 0.02", "Se -1.80 3.11 1.29", "Se -3.74 2.16 -1.34", "Pt 1.83 -5.30 0.03", "Pt 0.00 -2.10 -0.12", "Se 1.79 -3.12 1.29", "Se 0.00 -4.31 -1.34", "Pt 1.82 1.05 -0.12", "Se 3.59 0.01 1.29", "Se 1.79 -1.03 -1.46", "Pt 0.00 4.27 0.01", "Se 1.80 3.11 1.29", "Se 0.00 2.07 -1.46", "Pt 3.70 -2.14 0.01", "Pt 5.50 1.06 0.02", "Pt 3.67 4.24 0.02", "Se 3.74 2.16 -1.34", "Pt -5.50 1.06 0.02", "Se -3.59 0.01 1.29", "Pt -1.83 -5.30 0.03", "Pt -3.70 -2.14 0.01", "Se -1.79 -3.12 1.29"], "top_of_the_path": ["Ru 0.00 0.00 -2.46", "Pt -1.82 1.05 -0.21", "Se -1.91 -1.10 -1.49", "Pt -3.68 4.24 0.03", "Se -1.81 3.09 1.27", "Se -3.76 2.17 -1.36", "Pt 1.83 -5.30 0.03", "Pt 0.00 -2.11 -0.21", "Se 1.77 -3.11 1.27", "Se 0.00 -4.34 -1.36", "Pt 1.82 1.05 -0.21", "Se 3.58 0.02 1.27", "Se 1.91 -1.10 -1.49", "Pt 0.00 4.29 0.02", "Se 1.81 3.09 1.27", "Se 0.00 2.21 -1.49", "Pt 3.71 -2.14 0.02", "Pt 5.51 1.06 0.03", "Pt 3.68 4.24 0.03", "Se 3.76 2.17 -1.36", "Pt -5.51 1.06 0.03", "Se -3.58 0.02 1.27", "Pt -1.83 -5.30 0.03", "Pt -3.71 -2.14 0.03", "Se -1.77 -3.11 1.27"]}, "notes_on_the_results": {"doubts": ["The top is a crossing of two electronic states, and not a smooth saddle. Other functionals would put that crossing elsewhere, so their single points there are probably too low."]}, "run_times": ["relaxation with r²SCAN+rVV10 in our DFT code (3 atoms): 9 s on 8 vCPUs (AMD EPYC).", "starting structures, relaxed by the learned potential PET-MAD-S 1.6 (47 atoms): 26 s on 4 vCPUs (AMD EPYC).", "r²SCAN+rVV10 relaxations in our DFT code, with searches for lower electronic states, 22 runs (47 to 48 atoms): 102 to 597 s each on 16 vCPUs (AMD EPYC).", "a search for resting places and paths, by the learned potential PET-MAD-S 1.6 (48 atoms): 592 s on 8 vCPUs (Intel Xeon).", "r²SCAN+rVV10 climbing elastic band in our DFT code, with a search for lower electronic states at its top, 2 runs (48 atoms): 1,288 to 1,700 s each on 16 vCPUs (AMD EPYC).", "single points in our DFT code, with searches for lower electronic states, by r²SCAN+rVV10, rev-vdW-DF2, RPBE, 5 runs (1 to 48 atoms): 85 to 556 s each on 16 vCPUs (AMD EPYC).", "HSE06+rVV10 single point in our DFT code, started from r²SCAN+rVV10's, with searches for lower electronic states, 5 runs (1 to 48 atoms): 16 to 51 s each on one H200.", "single points in our DFT code, with searches for lower electronic states, by r²SCAN+rVV10 (47 atoms): 104 s on 16 vCPUs (AMD EPYC).", "r²SCAN+rVV10 relaxation of the solid metal in our DFT code (2 atoms): 18 s on 8 vCPUs (AMD EPYC)."]}